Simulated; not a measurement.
{"material": "amorphous Sr₀.₇Al₀.₃O₀.₉₉N₀.₁₁ on Ge", "family": "amorphous insulators on silicon, germanium and other cubic channels", "design": {"channel": "Ge", "host": "Sr", "guest": "Al", "share": 0.3, "nitrogen": 0.1}, "what": "one periodic stack of amorphous Sr₀.₇Al₀.₃O₀.₉₉N₀.₁₁ and Ge(001), with two interfaces", "formula": "Al19Sr45Ge88N9O76", "method": "A stack is periodic, with two abrupt interfaces on Ge(001), and has no native oxide, interlayer, hydrogen or fixed charge. The insulator has just enough extra anions to take the electrons of the faces' cut bonds. The insulator was melted and quenched between the faces by the learned potential PET-MAD, with every mass set to 25 u, under restraints that keep the channel whole, its back bonds free of anions, the anions apart and the film unpolarised. Then r²SCAN relaxed it for up to about eight steps at one k-point, with the channel's inner planes held, and lined up the two sides by the potentials at their atoms. The insulator's edges are medians over 6 cells of the glass alone, which PET-MAD quenched and r²SCAN relaxed. They are from PBE0 with 1/ε∞ of exact exchange, in one snapshot of PET-MAD's zero-point and 300 K vibrations. The channel's edges are HSE06's at r²SCAN's lattice, with the valence edge raised as spin–orbit coupling raises r²SCAN's. The code is our DFT code, but for the channel's lattice and spin–orbit shift and the glass's ε∞, which are VASP's.", "check_against_measurements": {"summary": "This method failed its check, against internal photoemission from one group on 12 channels and photoemission from seven groups on silicon. Between channels, a change in the insulator's conduction edge over the channel's valence edge was 0.68 eV off (root mean square), where 0.5 was allowed and predicting no change gives 0.70. A change of insulator was 0.69 eV off for electrons, against 0.64, and 0.87 for holes, against 0.92. Without silica, both were about twice as far off as predicting no change. Against internal photoemission, the conduction edges of insulators other than silica lay 0.5 eV too low on silicon, on average, and 0.5 eV too high on germanium. Barriers for holes were 0.7 eV too high on average, and Al₂O₃'s and HfO₂'s on silicon 0.9 to 2.3 eV too high. Nine of the alloy channels weren't compared, SiGe among them. The channel's gap, which the barrier for electrons subtracts, is unchecked, as are the density, the permittivity and the bonds.", "properties": {}}, "caveats": ["The potential feels no long-range field, and it sets where the ions near the interface end up, and so the interface's dipole. Melting eight pairs again in r²SCAN moved their mean barriers by up to 0.7 eV, and the standard errors leave that out.", "A stack has a gap if r²SCAN gives it over 0.3 eV at its one k-point. The others are averaged in, and the mean is unsound if they are the majority.", "By our own rule, a cell is partly crystallised if its cations' strongest Bragg peak is over half a perfect crystal's. Glassy ones have 0.15 to 0.4 of it, and some lie between.", "The hybrid's gaps of these glasses can miss those of real films by about 2 eV either way. Silica's is 9.9 eV against a measured 8.9 (Afanas'ev and Stesmans, 2000)."], "this_stack": {"electron_barrier_ev": 0.805, "hole_barrier_ev": 2.612, "r2scan_gap_at_one_k_point_ev": 0.52}, "mean_of_all_stacks": {"electron_barrier_ev": 1.795, "hole_barrier_ev": 1.622, "percent_with_a_gap": 50.0}, "partly_crystallised": false, "strongest_bragg_peak_of_the_cations": 0.157, "mean_atom_of_the_channel_faces": {"bonds_to_insulator_anions": 1.75, "bonds_to_insulator_cations": 0.062, "bonds_along_the_face": 0.25, "share_with_under_four_bonds": 0.062}, "largest_force_left_ev_angstrom": 0.551, "quench_ps": 13.8, "structure_from_learned_potential": {"lattice_angstrom": [[11.361, 0.0, 0.0], [0.0, 11.361, 0.0], [0.0, 0.0, 36.468]], "sites_fractional": [["Ge", 0.0241, 0.9633, 0.3887], ["Ge", 0.306, 0.3011, 0.3966], ["Ge", 0.0396, 0.5761, 0.4034], ["Ge", 0.212, 0.7166, 0.3888], ["Ge", 0.5065, 0.0268, 0.3837], ["Ge", 0.7226, 0.2269, 0.394], ["Ge", 0.5074, 0.4971, 0.3792], ["Ge", 0.7201, 0.7045, 0.3887], ["Ge", 0.1267, 0.3956, 0.3626], ["Ge", 0.3706, 0.1468, 0.3493], ["Ge", 0.1389, 0.8625, 0.3443], ["Ge", 0.3701, 0.6303, 0.3504], ["Ge", 0.6369, 0.3647, 0.3474], ["Ge", 0.8826, 0.1169, 0.3585], ["Ge", 0.6248, 0.8702, 0.3532], ["Ge", 0.886, 0.6175, 0.3533], ["Ge", 0.0044, 0.2539, 0.3179], ["Ge", 0.2558, 0.0059, 0.3111], ["Ge", 0.996, 0.7476, 0.3105], ["Ge", 0.2462, 0.4994, 0.3136], ["Ge", 0.503, 0.2524, 0.3095], ["Ge", 0.7554, 0.9989, 0.3149], ["Ge", 0.4987, 0.7529, 0.3121], ["Ge", 0.7581, 0.5, 0.3118], ["Ge", 0.125, 0.125, 0.2726], ["Ge", 0.375, 0.375, 0.2726], ["Ge", 0.125, 0.625, 0.2726], ["Ge", 0.375, 0.875, 0.2726], ["Ge", 0.625, 0.125, 0.2726], ["Ge", 0.875, 0.375, 0.2726], ["Ge", 0.625, 0.625, 0.2726], ["Ge", 0.875, 0.875, 0.2726], ["Ge", 0.0, 0.0, 0.2336], ["Ge", 0.25, 0.25, 0.2336], ["Ge", 0.0, 0.5, 0.2336], ["Ge", 0.25, 0.75, 0.2336], ["Ge", 0.5, 0.0, 0.2336], ["Ge", 0.75, 0.25, 0.2336], ["Ge", 0.5, 0.5, 0.2336], ["Ge", 0.75, 0.75, 0.2336], ["Ge", 0.125, 0.375, 0.1947], ["Ge", 0.375, 0.125, 0.1947], ["Ge", 0.125, 0.875, 0.1947], ["Ge", 0.375, 0.625, 0.1947], ["Ge", 0.625, 0.375, 0.1947], ["Ge", 0.875, 0.125, 0.1947], ["Ge", 0.625, 0.875, 0.1947], ["Ge", 0.875, 0.625, 0.1947], ["Ge", 0.0, 0.25, 0.1558], ["Ge", 0.25, 0.0, 0.1558], ["Ge", 0.0, 0.75, 0.1558], ["Ge", 0.25, 0.5, 0.1558], ["Ge", 0.5, 0.25, 0.1558], ["Ge", 0.75, 0.0, 0.1558], ["Ge", 0.5, 0.75, 0.1558], ["Ge", 0.75, 0.5, 0.1558], ["Ge", 0.125, 0.125, 0.1168], ["Ge", 0.375, 0.375, 0.1168], ["Ge", 0.125, 0.625, 0.1168], ["Ge", 0.375, 0.875, 0.1168], ["Ge", 0.625, 0.125, 0.1168], ["Ge", 0.875, 0.375, 0.1168], ["Ge", 0.625, 0.625, 0.1168], ["Ge", 0.875, 0.875, 0.1168], ["Ge", 0.0076, 0.9991, 0.0762], ["Ge", 0.2498, 0.247, 0.0769], ["Ge", 0.0018, 0.5002, 0.0752], ["Ge", 0.2499, 0.7473, 0.077], ["Ge", 0.5018, 0.0034, 0.0784], ["Ge", 0.755, 0.249, 0.0748], ["Ge", 0.5017, 0.5004, 0.0782], ["Ge", 0.756, 0.7453, 0.078], ["Ge", 0.1307, 0.3742, 0.0373], ["Ge", 0.3734, 0.1173, 0.0375], ["Ge", 0.1307, 0.8703, 0.0351], ["Ge", 0.3803, 0.6257, 0.0392], ["Ge", 0.6289, 0.3857, 0.0372], ["Ge", 0.8893, 0.1239, 0.0352], ["Ge", 0.6407, 0.8865, 0.0429], ["Ge", 0.8777, 0.6282, 0.0338], ["Ge", 0.0111, 0.2558, 0.9951], ["Ge", 0.2978, 0.9543, 0.9962], ["Ge", 0.9622, 0.795, 0.9974], ["Ge", 0.2688, 0.4896, 0.999], ["Ge", 0.4806, 0.2702, 0.0043], ["Ge", 0.7895, 0.9678, 0.0], ["Ge", 0.5199, 0.7564, 0.008], ["Ge", 0.7196, 0.5412, 0.9937], ["Sr", 0.4856, 0.4279, 0.9286], ["Sr", 0.1839, 0.1031, 0.905], ["Sr", 0.2611, 0.8462, 0.6855], ["Sr", 0.5187, 0.3332, 0.7569], ["O", 0.2989, 0.9685, 0.4835], ["O", 0.2749, 0.2355, 0.4396], ["N", 0.8523, 0.2469, 0.8177], ["O", 0.6888, 0.0394, 0.7325], ["Sr", 0.9601, 0.2785, 0.728], ["O", 0.9909, 0.2272, 0.4936], ["O", 0.49, 0.5363, 0.6663], ["Sr", 0.9512, 0.6801, 0.8606], ["Sr", 0.1632, 0.5068, 0.6729], ["O", 0.5102, 0.6489, 0.9166], ["O", 0.714, 0.5097, 0.9419], ["O", 0.7917, 0.7814, 0.8238], ["O", 0.8768, 0.0592, 0.8707], ["O", 0.9072, 0.3583, 0.9776], ["O", 0.0705, 0.8481, 0.8768], ["Sr", 0.4561, 0.142, 0.4706], ["Al", 0.1435, 0.332, 0.5888], ["Sr", 0.5806, 0.8376, 0.4626], ["Sr", 0.9754, 0.6242, 0.7621], ["Sr", 0.6001, 0.0334, 0.6475], ["O", 0.3112, 0.6626, 0.5315], ["O", 0.8522, 0.4946, 0.7961], ["O", 0.2578, 0.9784, 0.74], ["Sr", 0.3577, 0.4536, 0.5536], ["Sr", 0.6821, 0.1404, 0.8515], ["Al", 0.9301, 0.2003, 0.8606], ["O", 0.9929, 0.3783, 0.5928], ["Sr", 0.7102, 0.4918, 0.6902], ["Al", 0.2711, 0.9478, 0.4363], ["O", 0.7656, 0.2922, 0.4353], ["Sr", 0.1512, 0.7714, 0.4941], ["O", 0.4662, 0.8996, 0.6778], ["Sr", 0.0331, 0.3757, 0.8167], ["Sr", 0.7571, 0.2476, 0.9454], ["Sr", 0.2409, 0.5425, 0.8352], ["Sr", 0.5002, 0.037, 0.9336], ["Sr", 0.249, 0.0124, 0.6144], ["Sr", 0.43, 0.9428, 0.8417], ["O", 0.749, 0.7316, 0.9008], ["Sr", 0.2218, 0.7517, 0.9333], ["O", 0.7377, 0.019, 0.9556], ["O", 0.1125, 0.7172, 0.8099], ["O", 0.6226, 0.0249, 0.4971], ["N", 0.9399, 0.847, 0.4875], ["Sr", 0.783, 0.196, 0.495], ["Sr", 0.7028, 0.5239, 0.4659], ["N", 0.9849, 0.6112, 0.4485], ["Sr", 0.4636, 0.0454, 0.7337], ["Sr", 0.3012, 0.7943, 0.773], ["O", 0.4233, 0.8539, 0.9805], ["Sr", 0.4241, 0.3217, 0.6484], ["N", 0.3176, 0.7384, 0.8621], ["O", 0.77, 0.4019, 0.5168], ["O", 0.791, 0.5016, 0.6249], ["O", 0.5729, 0.6917, 0.8454], ["Al", 0.2292, 0.3638, 0.7489], ["N", 0.7416, 0.8168, 0.6676], ["O", 0.3901, 0.1019, 0.5392], ["Al", 0.4193, 0.5469, 0.7097], ["Sr", 0.0011, 0.9894, 0.8178], ["O", 0.6028, 0.1268, 0.4097], ["O", 0.9401, 0.848, 0.4063], ["O", 0.1781, 0.3545, 0.5422], ["O", 0.8974, 0.3047, 0.8943], ["O", 0.186, 0.2167, 0.737], ["O", 0.0093, 0.05, 0.7508], ["O", 0.9813, 0.3839, 0.6692], ["O", 0.3349, 0.4129, 0.7154], ["O", 0.8125, 0.1477, 0.6786], ["Al", 0.4496, 0.6489, 0.8723], ["O", 0.7549, 0.7344, 0.4361], ["Al", 0.9426, 0.4679, 0.6295], ["O", 0.6198, 0.2936, 0.8905], ["O", 0.2188, 0.9205, 0.5526], ["O", 0.5083, 0.3087, 0.5743], ["O", 0.541, 0.2236, 0.9622], ["O", 0.0623, 0.5072, 0.8667], ["Al", 0.6839, 0.7894, 0.8597], ["O", 0.9627, 0.7402, 0.5606], ["O", 0.5594, 0.2117, 0.6946], ["O", 0.2462, 0.41, 0.6163], ["Al", 0.4663, 0.6938, 0.5323], ["N", 0.8054, 0.7217, 0.7214], ["O", 0.1375, 0.0192, 0.4211], ["O", 0.6309, 0.9339, 0.8628], ["O", 0.6059, 0.0572, 0.5762], ["O", 0.4214, 0.9764, 0.4228], ["O", 0.5431, 0.5538, 0.7387], ["Sr", 0.5744, 0.7751, 0.7164], ["O", 0.0824, 0.1818, 0.8468], ["Al", 0.3492, 0.9519, 0.5299], ["O", 0.2194, 0.9385, 0.8209], ["O", 0.3208, 0.6658, 0.7148], ["Sr", 0.6574, 0.6055, 0.792], ["Al", 0.1403, 0.0678, 0.725], ["Sr", 0.9783, 0.1891, 0.6392], ["Al", 0.1836, 0.8097, 0.8458], ["Sr", 0.0463, 0.4201, 0.9284], ["O", 0.4812, 0.8613, 0.5352], ["Sr", 0.1593, 0.706, 0.5837], ["O", 0.0238, 0.6014, 0.6321], ["O", 0.2458, 0.795, 0.431], ["Sr", 0.6675, 0.4505, 0.5716], ["O", 0.0087, 0.7678, 0.9516], ["N", 0.6336, 0.6779, 0.9821], ["O", 0.0985, 0.4495, 0.7489], ["Sr", 0.4693, 0.7132, 0.6278], ["Sr", 0.8436, 0.7111, 0.614], ["O", 0.5054, 0.8581, 0.7724], ["O", 0.4162, 0.4962, 0.8671], ["O", 0.1054, 0.0389, 0.6781], ["Sr", 0.9823, 0.4226, 0.5209], ["O", 0.2694, 0.9757, 0.949], ["Sr", 0.4552, 0.2987, 0.846], ["Sr", 0.8822, 0.9114, 0.9172], ["Sr", 0.0562, 0.2204, 0.4343], ["O", 0.6334, 0.3928, 0.8103], ["O", 0.2786, 0.7915, 0.6259], ["O", 0.6105, 0.5915, 0.4043], ["O", 0.4238, 0.1275, 0.62], ["O", 0.7406, 0.8594, 0.5484], ["Al", 0.7713, 0.351, 0.7889], ["Al", 0.621, 0.9552, 0.5406], ["Sr", 0.1513, 0.1387, 0.528], ["O", 0.481, 0.1362, 0.7969], ["O", 0.2215, 0.543, 0.9561], ["Al", 0.8773, 0.8198, 0.5303], ["O", 0.089, 0.2145, 0.9547], ["Al", 0.4826, 0.1557, 0.5761], ["O", 0.2884, 0.3582, 0.7937], ["Al", 0.9097, 0.7656, 0.4469], ["Sr", 0.8747, 0.9614, 0.7065], ["Sr", 0.6844, 0.9414, 0.7892], ["O", 0.3783, 0.3796, 0.9846], ["Al", 0.7046, 0.1852, 0.7129], ["O", 0.5173, 0.6137, 0.5712], ["Al", 0.6533, 0.658, 0.9327], ["Sr", 0.2561, 0.1382, 0.802], ["N", 0.7445, 0.319, 0.7395], ["O", 0.3831, 0.1145, 0.8794], ["Sr", 0.7515, 0.434, 0.8694], ["N", 0.788, 0.7264, 0.6851], ["O", 0.4282, 0.398, 0.4098], ["O", 0.5529, 0.658, 0.4941], ["O", 0.133, 0.1771, 0.5942]]}, "structure_after_r2scan": {"lattice_angstrom": [[11.361, 0.0, 0.0], [0.0, 11.361, 0.0], [0.0, 0.0, 36.468]], "sites_fractional": [["Ge", 0.0171, 0.9652, 0.3866], ["Ge", 0.2952, 0.3074, 0.3934], ["Ge", 0.0254, 0.5649, 0.4202], ["Ge", 0.1944, 0.7097, 0.3918], ["Ge", 0.5053, 0.0281, 0.3812], ["Ge", 0.722, 0.2263, 0.3902], ["Ge", 0.5021, 0.4965, 0.3779], ["Ge", 0.7169, 0.7049, 0.3877], ["Ge", 0.1183, 0.4024, 0.3577], ["Ge", 0.3672, 0.1462, 0.3481], ["Ge", 0.1344, 0.8578, 0.3445], ["Ge", 0.3616, 0.6323, 0.3518], ["Ge", 0.6331, 0.3667, 0.3457], ["Ge", 0.8803, 0.1166, 0.3547], ["Ge", 0.6207, 0.8675, 0.352], ["Ge", 0.8923, 0.6091, 0.358], ["Ge", 0.0097, 0.2527, 0.315], ["Ge", 0.2515, 0.0021, 0.3107], ["Ge", 0.9902, 0.7421, 0.311], ["Ge", 0.2474, 0.4986, 0.3118], ["Ge", 0.5008, 0.251, 0.3084], ["Ge", 0.7522, 0.9963, 0.3135], ["Ge", 0.4941, 0.7484, 0.3118], ["Ge", 0.7605, 0.5039, 0.3123], ["Ge", 0.125, 0.125, 0.2726], ["Ge", 0.375, 0.375, 0.2726], ["Ge", 0.125, 0.625, 0.2726], ["Ge", 0.375, 0.875, 0.2726], ["Ge", 0.625, 0.125, 0.2726], ["Ge", 0.875, 0.375, 0.2726], ["Ge", 0.625, 0.625, 0.2726], ["Ge", 0.875, 0.875, 0.2726], ["Ge", 0.0, 0.0, 0.2336], ["Ge", 0.25, 0.25, 0.2336], ["Ge", 0.0, 0.5, 0.2336], ["Ge", 0.25, 0.75, 0.2336], ["Ge", 0.5, 0.0, 0.2336], ["Ge", 0.75, 0.25, 0.2336], ["Ge", 0.5, 0.5, 0.2336], ["Ge", 0.75, 0.75, 0.2336], ["Ge", 0.125, 0.375, 0.1947], ["Ge", 0.375, 0.125, 0.1947], ["Ge", 0.125, 0.875, 0.1947], ["Ge", 0.375, 0.625, 0.1947], ["Ge", 0.625, 0.375, 0.1947], ["Ge", 0.875, 0.125, 0.1947], ["Ge", 0.625, 0.875, 0.1947], ["Ge", 0.875, 0.625, 0.1947], ["Ge", 0.0, 0.25, 0.1558], ["Ge", 0.25, 0.0, 0.1558], ["Ge", 0.0, 0.75, 0.1558], ["Ge", 0.25, 0.5, 0.1558], ["Ge", 0.5, 0.25, 0.1558], ["Ge", 0.75, 0.0, 0.1558], ["Ge", 0.5, 0.75, 0.1558], ["Ge", 0.75, 0.5, 0.1558], ["Ge", 0.125, 0.125, 0.1168], ["Ge", 0.375, 0.375, 0.1168], ["Ge", 0.125, 0.625, 0.1168], ["Ge", 0.375, 0.875, 0.1168], ["Ge", 0.625, 0.125, 0.1168], ["Ge", 0.875, 0.375, 0.1168], ["Ge", 0.625, 0.625, 0.1168], ["Ge", 0.875, 0.875, 0.1168], ["Ge", 0.0058, 0.0, 0.0768], ["Ge", 0.2473, 0.2477, 0.0771], ["Ge", 0.999, 0.5001, 0.0752], ["Ge", 0.2476, 0.7482, 0.0774], ["Ge", 0.5001, 0.0046, 0.0789], ["Ge", 0.7534, 0.2509, 0.0752], ["Ge", 0.5001, 0.501, 0.0784], ["Ge", 0.7537, 0.7455, 0.0779], ["Ge", 0.1237, 0.371, 0.0371], ["Ge", 0.3712, 0.1174, 0.0378], ["Ge", 0.1222, 0.8668, 0.0356], ["Ge", 0.375, 0.6241, 0.0395], ["Ge", 0.627, 0.3872, 0.0368], ["Ge", 0.8825, 0.1217, 0.0362], ["Ge", 0.6335, 0.8839, 0.0433], ["Ge", 0.8731, 0.6264, 0.0335], ["Ge", 0.0024, 0.251, 0.9948], ["Ge", 0.2868, 0.9543, 0.9979], ["Ge", 0.9549, 0.7923, 0.9969], ["Ge", 0.2608, 0.4881, 0.9996], ["Ge", 0.4759, 0.2732, 0.0052], ["Ge", 0.7819, 0.9666, 0.0012], ["Ge", 0.5117, 0.7559, 0.0084], ["Ge", 0.7112, 0.5447, 0.9928], ["Sr", 0.476, 0.4258, 0.9286], ["Sr", 0.162, 0.0865, 0.9028], ["Sr", 0.2327, 0.8617, 0.6823], ["Sr", 0.4811, 0.3341, 0.7551], ["O", 0.2857, 0.984, 0.4799], ["O", 0.2596, 0.2435, 0.4364], ["N", 0.8258, 0.245, 0.8175], ["O", 0.6679, 0.0528, 0.7348], ["Sr", 0.927, 0.2988, 0.7218], ["O", 0.9749, 0.2413, 0.4882], ["O", 0.4533, 0.5509, 0.6652], ["Sr", 0.9439, 0.6818, 0.8671], ["Sr", 0.1243, 0.5248, 0.6687], ["O", 0.4972, 0.6453, 0.9158], ["O", 0.7036, 0.5117, 0.9408], ["O", 0.7923, 0.7574, 0.8223], ["O", 0.8568, 0.0554, 0.8706], ["O", 0.8973, 0.3523, 0.9773], ["O", 0.0658, 0.8579, 0.8791], ["Sr", 0.4387, 0.1553, 0.4652], ["Al", 0.1073, 0.3477, 0.5846], ["Sr", 0.5654, 0.8565, 0.4595], ["Sr", 0.9361, 0.6352, 0.7692], ["Sr", 0.5611, 0.0486, 0.6445], ["O", 0.2889, 0.6796, 0.5315], ["O", 0.8223, 0.4848, 0.7963], ["O", 0.2319, 0.9927, 0.7369], ["Sr", 0.3276, 0.4712, 0.5509], ["Sr", 0.6612, 0.1318, 0.8461], ["Al", 0.9082, 0.1964, 0.8591], ["O", 0.9559, 0.3898, 0.5889], ["Sr", 0.6735, 0.4903, 0.6854], ["Al", 0.2616, 0.9559, 0.4326], ["O", 0.7715, 0.2902, 0.4309], ["Sr", 0.1277, 0.7966, 0.4915], ["O", 0.4388, 0.9004, 0.6733], ["Sr", 0.0085, 0.3745, 0.8144], ["Sr", 0.7466, 0.2433, 0.9441], ["Sr", 0.2232, 0.5444, 0.8333], ["Sr", 0.4719, 0.0461, 0.9356], ["Sr", 0.2095, 0.0223, 0.608], ["Sr", 0.4164, 0.9462, 0.8377], ["O", 0.7328, 0.7378, 0.8997], ["Sr", 0.2158, 0.7504, 0.9353], ["O", 0.7309, 0.0197, 0.9574], ["O", 0.0946, 0.7229, 0.813], ["O", 0.5977, 0.0395, 0.4967], ["N", 0.9097, 0.8846, 0.4889], ["Sr", 0.7701, 0.197, 0.4894], ["Sr", 0.6831, 0.5486, 0.4658], ["N", 0.9619, 0.6413, 0.4597], ["Sr", 0.4451, 0.0444, 0.7341], ["Sr", 0.2682, 0.803, 0.7699], ["O", 0.4093, 0.8528, 0.9822], ["Sr", 0.3821, 0.3325, 0.6442], ["N", 0.308, 0.7402, 0.8622], ["O", 0.7421, 0.407, 0.5126], ["O", 0.7532, 0.5117, 0.6221], ["O", 0.5651, 0.6743, 0.8443], ["Al", 0.1889, 0.3724, 0.7463], ["N", 0.723, 0.8089, 0.6736], ["O", 0.362, 0.1197, 0.5369], ["Al", 0.3777, 0.5512, 0.7078], ["Sr", 0.9813, 0.9774, 0.8185], ["O", 0.6033, 0.1253, 0.4078], ["O", 0.9373, 0.8555, 0.4091], ["O", 0.1477, 0.3743, 0.5391], ["O", 0.8818, 0.3031, 0.8929], ["O", 0.1355, 0.2252, 0.7373], ["O", 0.9856, 0.0258, 0.7526], ["O", 0.9434, 0.3958, 0.6647], ["O", 0.2914, 0.419, 0.7118], ["O", 0.7768, 0.1568, 0.6758], ["Al", 0.4367, 0.6442, 0.8715], ["O", 0.7382, 0.7498, 0.4355], ["Al", 0.9053, 0.4795, 0.6248], ["O", 0.6017, 0.2845, 0.8887], ["O", 0.1937, 0.9363, 0.5478], ["O", 0.4711, 0.3249, 0.5763], ["O", 0.5325, 0.2285, 0.9623], ["O", 0.0458, 0.5049, 0.8653], ["Al", 0.676, 0.7771, 0.8552], ["O", 0.9311, 0.7776, 0.564], ["O", 0.5264, 0.2139, 0.6941], ["O", 0.2079, 0.4262, 0.6136], ["Al", 0.4439, 0.7113, 0.5306], ["N", 0.7636, 0.7248, 0.7295], ["O", 0.1287, 0.0277, 0.4181], ["O", 0.6242, 0.9206, 0.8488], ["O", 0.5737, 0.0765, 0.576], ["O", 0.4134, 0.9843, 0.4203], ["O", 0.4982, 0.5508, 0.7382], ["Sr", 0.5326, 0.7645, 0.7114], ["O", 0.0601, 0.1781, 0.8453], ["Al", 0.3267, 0.969, 0.5266], ["O", 0.2044, 0.9405, 0.8203], ["O", 0.2853, 0.6762, 0.7126], ["Sr", 0.6318, 0.5914, 0.7879], ["Al", 0.1042, 0.0729, 0.7243], ["Sr", 0.9371, 0.2009, 0.6329], ["Al", 0.174, 0.8138, 0.847], ["Sr", 0.034, 0.4116, 0.9272], ["O", 0.4556, 0.8781, 0.5362], ["Sr", 0.1209, 0.7119, 0.5798], ["O", 0.9838, 0.6135, 0.6278], ["O", 0.2372, 0.8032, 0.431], ["Sr", 0.6386, 0.4557, 0.5674], ["O", 0.9969, 0.7647, 0.9505], ["N", 0.6265, 0.6815, 0.9812], ["O", 0.0604, 0.461, 0.7475], ["Sr", 0.4257, 0.7211, 0.6227], ["Sr", 0.8017, 0.7234, 0.611], ["O", 0.4776, 0.8569, 0.7685], ["O", 0.3951, 0.4927, 0.8671], ["O", 0.0597, 0.0513, 0.6779], ["Sr", 0.9581, 0.438, 0.5112], ["O", 0.2571, 0.9788, 0.9509], ["Sr", 0.4317, 0.2931, 0.8464], ["Sr", 0.8672, 0.913, 0.9185], ["Sr", 0.0384, 0.2339, 0.4277], ["O", 0.6035, 0.3823, 0.8084], ["O", 0.234, 0.7987, 0.6237], ["O", 0.6058, 0.5924, 0.4032], ["O", 0.3841, 0.1372, 0.6179], ["O", 0.7128, 0.8825, 0.5514], ["Al", 0.7434, 0.3445, 0.7872], ["Al", 0.5924, 0.9736, 0.5403], ["Sr", 0.1301, 0.157, 0.5221], ["O", 0.4372, 0.1429, 0.7949], ["O", 0.2118, 0.5396, 0.9565], ["Al", 0.8501, 0.8527, 0.5318], ["O", 0.0754, 0.2076, 0.9534], ["Al", 0.4481, 0.1712, 0.5746], ["O", 0.2523, 0.3651, 0.7906], ["Al", 0.8879, 0.7886, 0.4502], ["Sr", 0.849, 0.9753, 0.7031], ["Sr", 0.6796, 0.9056, 0.7806], ["O", 0.3717, 0.3797, 0.9855], ["Al", 0.6737, 0.1923, 0.7115], ["O", 0.4956, 0.6257, 0.5686], ["Al", 0.6402, 0.659, 0.9316], ["Sr", 0.2225, 0.1413, 0.7979], ["N", 0.714, 0.3263, 0.7375], ["O", 0.3675, 0.1071, 0.8807], ["Sr", 0.7321, 0.4265, 0.8663], ["N", 0.7592, 0.7186, 0.6929], ["O", 0.4244, 0.3935, 0.4088], ["O", 0.5331, 0.6796, 0.4928], ["O", 0.099, 0.1924, 0.5903]]}, "definitions": "The barrier for holes is the channel's valence edge less the insulator's, and that for electrons is the insulator's conduction edge less the channel's. By our own rule, the glass's valence edge passes over one filled level for every 20 anions, which in oxides usually puts it 0.2 to 0.7 eV under the highest, and with nitrogen can put it further. Its conduction edge passes over up to as many empty levels that are spread over fewer than ten atoms.", "run_times": ["r²SCAN and HSE06 on the channel's crystal in our DFT code (8 atoms): 44 s on 16 vCPUs (Intel Xeon).", "melt, quench and vibrations of the glass with PET-MAD, 6 runs (111 atoms): 1,860 to 1,926 s each on 4 vCPUs (AMD EPYC).", "r²SCAN relaxation of the glass in our DFT code, 6 runs (111 atoms): 168 to 1,199 s each on 16 vCPUs (Intel Xeon).", "levels of the glass in our DFT code, once with HSE06 and twice with dielectric-dependent PBE0, 6 runs (111 atoms): 402 to 811 s each on 16 vCPUs (Intel Xeon).", "melt and quench of the insulator on the channel with PET-MAD, 10 runs (237 atoms): 472 to 1,606 s each on 16 vCPUs (AMD EPYC, Intel Xeon).", "r²SCAN relaxation of the stack in our DFT code, 10 runs (237 atoms): 484 to 1,150 s each on 16 vCPUs (AMD EPYC, Intel Xeon)."]}